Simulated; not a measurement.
{"property": "XPS core-level shifts at a defect", "host": "4H-SiC", "formula": "SiC", "space_group": "P6_3mc", "defect": "P on a site of C next to a vacancy of C", "symbol": "P_C–v_C(-1)", "charge": -1, "series": ["Core-level shifts of P in 4H-SiC", "Core-level shifts of the host's atoms around a guest on a site of C next to a vacancy of C in 4H-SiC"], "method": "Every value is calculated by DFT, and not measured, in the plane-wave PAW program VASP 6.6.1. The cell has 160 sites, on a lattice from r²SCAN in our DFT code, with one mean-value k-point, a cutoff of 410 eV and the PAW files C, P_GW and Si_GW. The start is the lowest state of this charge in an earlier search of many sites, shapes and spins, in r²SCAN and HSE06. Its relaxation is in the meta-GGA r²SCAN, as a closed shell. That state's bonds, charges and core levels are used to choose at most three atoms, within 5.5 Å of the defect. On that structure, r²SCAN, the screened hybrid HSE06 and the GGA PBEsol give each one's binding energy as the difference of two total energies (ΔSCF), without and with a whole core hole. Its electron leaves the cell, the valence electrons relax, and the atoms and the other core electrons are held. The hole has no spin, and there is no spin–orbit coupling. Such an energy holds a constant of the PAW file, so only its shift is given, from a reference in the same supercell. Our own code aligns each cell with the perfect one by its far atoms' core levels, and takes out the potential of a charged defect's images, as Kumagai and Oba's point charges (Phys. Rev. B 89, 195205) in the crystal's calculated static permittivity. Bader charges are from critic2, with the smooth valence density summed in the whole density's basins, so they can differ from all-electron ones. The warm-ups start from neutral atoms' density, which in a charged cell draws a harmless warning from VASP's mixer (BRMIX).", "definitions": "A positive shift is to a higher binding energy. It's that between two peaks of one sample, with one Fermi level, in the limit of few defects. A defect that moves the Fermi level also moves all the peaks together, which isn't counted. A charged defect's own potential is counted, with no screening by free carriers or by a nearby defect of the other sign. The initial-state part is from the Kohn–Sham core level in the ground state, and the screening part is the rest, which is negative where the electrons screen the hole better than at the reference. The final state is the one that an SCF with a closed shell reached, and there are no satellites, widths or intensities. Few atoms lie beside a dilute defect, so a shift doesn't show that its peak could be seen. A small v is a vacancy.", "lab_check": "This method missed its lab check, whose mark was a mean miss of 25%. On 36 shifts of a host's atom with one or two known bonds changed, r²SCAN's mean miss was 0.63 eV, or 56% of the measured shifts' mean size (59% in HSE06 and 52% in PBEsol). Of the 34 that were measured at 0.3 eV or more, it gave 33 the right sign and 1 almost no shift, but it gave the smaller shift of Si–H in silicon the wrong sign. All are lines of O, C, Si, Ge or As, so no metal's line was checked, and none was measured at a lone defect in a bulk crystal. They are of the same bond at a surface, at an interface or in a film, where its strain, screening and charge differ. Our shift was too large in 13 of the 14 where our defect was charged (mostly O–H), and too small in 15 of the 22 where it was neutral. On 6 shifts between two forms of a guest, mostly in heavily doped or implanted samples, r²SCAN's mean miss was 2.55 eV (89%), with every sign right. Most of that miss is from two shifts in SiO₂ between forms of opposite charge, which it made about 2.5 times too large.", "known_error": "In our tests in r²SCAN, a cell about twice as large moved 35 shifts at 16 charged defects by a mean 0.02 eV (1.5% of their mean size) and at most 0.08, and 12 shifts at 6 neutral ones by a mean 0.04 eV (6%) and at most 0.15, at a deep defect in silicon. A cutoff of 600 eV with harder PAW files for the light elements moved 20 shifts by a mean 0.01 eV (0.7%). Like atoms' core levels in the perfect cells differ by up to 0.04 eV, and mostly by under 0.01, so a shift of under 0.1 eV means little. Searching 61 defects again, with three times the random moves, found a lower state at 7 of their 183 stable charges (4%).", "notes": ["In our tests on a few gas molecules, the frozen core of this PAW file for P made P 2p shifts about 8% larger than all-electron ΔSCF's in PySCF.", "In our tests on a few gas molecules, the frozen core of this PAW file for Si made Si 2p shifts about 10% larger than all-electron ΔSCF's in PySCF with bonds to F or Cl, and about 20% with bonds to O."], "lines": [{"line": "P 2p", "atom": "P1", "which": "the defect's own P", "neighbours_in_r²SCAN": "4 Si at 2.15 to 2.28 Å", "Bader_charge_in_r²SCAN_e": -1.93, "against": "the line of P_Si(+1) in the same crystal", "shift_eV": {"r²SCAN": -4.25, "HSE06": -4.3, "PBEsol": -3.99}, "agreement_between_methods": "The three methods agree on the sign. They span 0.31 eV, or 7% of their mean size.", "parts_in_r²SCAN_eV": {"initial_state": -3.99, "screening": -0.26}, "alignment_and_images_included_in_r²SCAN_eV": -0.63, "reference_sites_in_r²SCAN": [{"neighbours": "4 C at 1.82 Å", "Bader_charge_e": 2.33}]}, {"line": "Si 2p", "atom": "Si5", "which": "the Si whose bonds the defect changes most, or one of several such, which is on or near a site of its own, 2.3 Å from the nearest part of the defect", "neighbours_in_r²SCAN": "2 C at 2.23 to 2.29 Å, 1 P at 2.28 Å and 3 Si at 2.30 to 2.46 Å", "Bader_charge_in_r²SCAN_e": 1.5, "against": "the line of Si on the same kind of site in the perfect crystal", "shift_eV": {"r²SCAN": -1.35, "HSE06": -1.22, "PBEsol": -1.2}, "shift_from_the_mean_line_of_all_its_sites_eV": {"r²SCAN": -1.37, "HSE06": -1.24, "PBEsol": -1.22}, "agreement_between_methods": "The three methods agree on the sign. They span 0.15 eV, or 12% of their mean size.", "parts_in_r²SCAN_eV": {"initial_state": -0.82, "screening": -0.53}, "alignment_and_images_included_in_r²SCAN_eV": -0.29, "reference_sites_in_r²SCAN": [{"is_this_atom's": true, "share": 0.5, "neighbours": "4 C at 1.88 to 1.89 Å", "Bader_charge_e": 2.74, "shift_from_the_mean_eV": -0.02}, {"share": 0.5, "neighbours": "4 C at 1.89 to 1.90 Å", "Bader_charge_e": 2.73, "shift_from_the_mean_eV": 0.02}]}, {"line": "C 1s", "atom": "C6", "which": "the C whose bonds the defect changes most, or one of several such, which is on or near a site of its own, 3.0 Å from the nearest part of the defect", "neighbours_in_r²SCAN": "4 Si at 1.84 to 2.29 Å", "Bader_charge_in_r²SCAN_e": -2.58, "against": "the line of C on the same kind of site in the perfect crystal", "shift_eV": {"r²SCAN": -1.15, "HSE06": -1.14, "PBEsol": -1.06}, "shift_from_the_mean_line_of_all_its_sites_eV": {"r²SCAN": -1.17, "HSE06": -1.17, "PBEsol": -1.08}, "agreement_between_methods": "The three methods agree on the sign. They span 0.09 eV, or 8% of their mean size.", "parts_in_r²SCAN_eV": {"initial_state": -0.81, "screening": -0.34}, "alignment_and_images_included_in_r²SCAN_eV": -0.28, "reference_sites_in_r²SCAN": [{"is_this_atom's": true, "share": 0.5, "neighbours": "4 Si at 1.88 to 1.90 Å", "Bader_charge_e": -2.73, "shift_from_the_mean_eV": -0.03}, {"share": 0.5, "neighbours": "4 Si at 1.89 Å", "Bader_charge_e": -2.73, "shift_from_the_mean_eV": 0.03}]}], "structure_in_r²SCAN": {"shape": "One P lies on a 4-fold site of C, with 4 Si at 2.15 to 2.28 Å. Of the host's other atoms, these have drawn together: Si–Si from 3.08 to 2.30 Å, Si–Si from 3.08 to 2.46 Å and Si–Si from 3.08 to 2.41 Å. The site of C that holds P is of kind 1 of 2, which has 4 Si at 1.88 to 1.90 Å in the perfect crystal.", "largest_force_eV_per_Å": 0.03, "triplet_above_the_closed_shell_at_this_structure_and_k_point_eV": 1.57, "nearest_and_most_shifted_atoms": {"columns": "atom, x, y and z (Å from the defect's middle), Bader charge (e), and initial-state shift (eV; C 1s, P 2p and Si 2p) from its own site in the perfect crystal, or for one of the defect's own atoms from its reference", "rows": ["P1 0.000 0.000 0.000 -1.93 -3.99", "Si2 0.202 2.027 0.675 +2.66 -0.41", "Si3 0.200 0.037 -2.147 +2.65 -0.43", "Si4 1.839 -0.933 0.678 +2.65 -0.21", "Si5 -2.176 -0.515 0.419 +1.50 -0.82", "C6 -1.420 -2.622 -0.065 -2.58 -0.81", "C7 -1.439 -0.794 2.507 -2.60 -0.72", "C8 -1.325 2.810 -0.007 -2.74 -0.42", "C9 -1.306 -0.897 -2.685 -2.75 -0.62", "C10 0.186 1.860 2.538 -2.73 -0.22", "C11 1.739 -2.646 -0.019 -2.73 -0.23", "C12 1.730 -0.844 2.534 -2.73 -0.17", "C13 0.200 1.851 -2.594 -2.74 -0.20", "C14 1.763 -0.859 -2.591 -2.74 -0.21", "C15 1.762 2.759 -0.018 -2.74 -0.16", "C16 3.280 0.042 -0.012 -2.72 -0.03", "Si17 -2.784 -0.031 -1.915 +1.74 -0.92", "Si18 -2.780 1.798 0.690 +1.68 -0.93", "Si19 -4.408 -0.979 0.706 +1.80 -0.92", "Si20 -2.886 -3.523 0.590 +2.74 -0.60"]}, "references": {"P_Si(+1)": "One P lies on a 4-fold site of Si, with 4 C at 1.82 Å. The site of Si that holds P is of kind 1 of 2, which has 4 C at 1.88 to 1.89 Å in the perfect crystal."}, "primitive_cell_Å": ["3.0779 0.0000 0.0000", "-1.5390 2.6655 0.0000", "0.0000 0.0000 10.0772"], "supercell_matrix": [[0, 4, 0], [2, -1, -1], [-5, -2, 0]], "nearest_image_Å": 12.3}, "run_times": ["r²SCAN relaxation in VASP, with core levels and a triplet's single point, 2 runs (159 to 160 atoms): 224 to 876 s each on 16 vCPUs (AMD EPYC, Intel Xeon).", "r²SCAN relaxation of the perfect cell in VASP, with core levels and Bader charges (160 atoms): 369 s on 16 vCPUs (AMD EPYC).", "r²SCAN single point in VASP, and its Bader charges in critic2, 3 runs (159 to 160 atoms): 192 to 301 s each on 16 vCPUs (AMD EPYC).", "r²SCAN single points without a core hole and with each, in VASP, from a semilocal warm-up, 4 runs (159 to 160 atoms): 296 to 752 s each on 16 vCPUs (AMD EPYC, Intel Xeon).", "HSE06 single point without a core hole, in VASP, from a semilocal warm-up, 3 runs (159 to 160 atoms): 514 to 651 s each on 16 vCPUs (AMD EPYC).", "HSE06 single point with a core hole, in VASP, from a semilocal warm-up, 8 runs (159 to 160 atoms): 397 to 813 s each on 16 vCPUs (AMD EPYC, Intel Xeon).", "PBEsol single points without a core hole and with each, in VASP, from a semilocal warm-up, 4 runs (159 to 160 atoms): 174 to 249 s each on 16 vCPUs (AMD EPYC).", "PBEsol single point without a core hole, in VASP, from a semilocal warm-up (160 atoms): 72 s on 16 vCPUs (AMD EPYC)."]}